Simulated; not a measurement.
{"material": "monolayer α-In₂Se₃ (tetrahedral In down) on Au(100)", "family": "contacts to monolayer semiconductors", "design": {"channel": "tetra-down-In2Se3", "contact": "Au", "face": "(100)"}, "system": "monolayer α-In₂Se₃ (tetrahedral In down) on Au(100)", "channel": "α-In₂Se₃ (tetrahedral In down)", "contact": "Au", "contact_structure": "fcc", "contact_face": "(100)", "method": "One unstrained sheet on a slab of the contact, relaxed in r²SCAN+rVV10 by our DFT code, with 0.1 eV of Gaussian smearing, from a structure that the learned potential PET-MAD had chosen and relaxed. The free sheet's HSE06 band edges, with spin–orbit shifts from r²SCAN in VASP, are placed by the electrostatic potential at the sheet's innermost atoms. The values are the cells' weighted mean.", "check_against_measurements": {"summary": "Against published spectra of 18 monolayers on clean conductors (such as those of Bruix et al.), hole barriers were 0.20 eV off (root mean square, and 0.64 at worst), and the change from one channel to another 0.13 eV off, while three monolayer transistors' electron barriers (Xing et al. and Liu et al.) were 0.16 to 0.63 eV under the calculated ones. The change from one contact to another is much less sure: in those spectra it was 0.23 eV off, no better than predicting no change (0.20), and in devices, mostly of thicker flakes that were calculated as one sheet, it was 0.34 eV off against 0.42, a gain that rests on one laboratory's series, with only 5 of 14 large calculated changes measured at half their size or more. One more measured contact gave no result, as its relaxation didn't settle. A later comparison, with one spectrum each of MoSSe, WSSe, PtTe₂, phosphorene, arsenene and PbI₂ (such as that of Sakano et al.), was worse: their hole barriers were 0.38 eV off (0.73 for phosphorene), and a change of channel 0.41 eV, against 0.73 for predicting none. Beyond those, only the dichalcogenides of Mo and W, PtSe₂, InSe and GaSe were compared. The other properties, the metallic compounds and most of the other contacts weren't.", "properties": {"electron barrier": {"bar": "missed, with an error of 0.23 eV in a change of contact in spectra, against 0.20 for predicting no change, though it met the bar in devices and, over all the spectra, for a change of channel", "least_change_taken_as_resolved": "0.45 eV"}, "hole barrier": {"bar": "missed, with an error of 0.23 eV in a change of contact in spectra, against 0.20 for predicting no change, though it met the bar in devices and, over all the spectra, for a change of channel", "least_change_taken_as_resolved": "0.45 eV"}}, "failed": {"a barrier's change between two contacts, against spectra": "an error in a change of 0.23 eV, against a bar of 0.40 and 0.20 for predicting no change, though it beat that against devices"}}, "limits": "This is an ideal, clean and static contact to an undoped sheet, unlike a metal that is evaporated straight onto one. The free sheet's edges are moved rigidly, which leaves out the contact's screening of the gap and the mixing of their states. Barriers read from transistors can be far lower. Only pure Fe, Co and Ni have spin, and no charge density wave is looked for, though a contact's free top layer can relax into one. The sheet can shift one thin slab's work function by up to about 0.3 eV.", "notes": ["its edges are moved with the potential at its middle, so once carriers enter a band that lies on one side, the barriers can be off by about 0.3 eV"], "definitions": "The electron barrier is the sheet's conduction edge less the Fermi level, and the hole barrier the Fermi level less its valence edge. The spacing is between the two facing planes of atoms. The work of separation parts the two without letting either relax.", "free_sheet": {"structure": "α", "lattice_A": [4.028, 4.028], "ionisation_energy_eV": 5.498, "electron_affinity_eV": 3.96}, "values": {"electron_barrier_eV": 0.42, "hole_barrier_eV": 1.117, "work_function_of_slab_underside_eV": 5.143, "vacuum_level_change_on_adding_sheet_eV": 0.613, "rigid_work_of_separation_J_per_m2": 0.553, "spacing_between_outer_planes_A": 2.735}, "cells": [{"contact_thickness": "5 planes", "contact_strains": [0.021, -0.0176], "area_A2": 42.15, "weight": 0.5, "values": {"electron_barrier_eV": 0.425, "hole_barrier_eV": 1.113, "work_function_of_slab_underside_eV": 5.124, "vacuum_level_change_on_adding_sheet_eV": 0.64, "rigid_work_of_separation_J_per_m2": 0.549, "spacing_between_outer_planes_A": 2.762}, "largest_force_eV_per_A": 0.032, "structure_from_learned_potential": {"cell_A": [[4.028, 0.0, 0.0], [-2.014, 10.465, 0.0], [0.0, 0.0, 31.728]], "symbols": ["Se", "In", "Se", "In", "Se", "Se", "In", "Se", "In", "Se", "Se", "In", "Se", "In", "Se", "Au", "Au", "Au", "Au", "Au", "Au", "Au", "Au", "Au", "Au", "Au", "Au", "Au", "Au", "Au", "Au", "Au", "Au", "Au", "Au", "Au", "Au", "Au", "Au", "Au"], "positions_A": [[-0.466, 0.672, 17.939], [-0.538, 3.034, 19.189], [-0.44, 3.066, 21.702], [1.6, 1.934, 23.425], [-0.416, 0.768, 24.728], [1.463, 4.168, 17.876], [1.517, 6.483, 19.159], [1.584, 6.582, 21.672], [3.602, 5.411, 23.351], [1.586, 4.272, 24.685], [-0.475, 7.71, 17.92], [-0.476, 10.001, 19.236], [-0.423, 10.07, 21.738], [1.595, 8.91, 23.419], [-0.42, 7.722, 24.693], [2.011, 2.112, 15.282], [0.022, -0.001, 15.327], [2.015, 6.263, 15.27], [-0.021, 4.191, 15.324], [0.027, 8.381, 15.331], [0.0, 2.093, 13.252], [2.014, 0.0, 13.252], [0.0, 6.279, 13.252], [2.014, 4.186, 13.252], [2.014, 8.372, 13.252], [2.014, 2.093, 11.161], [0.0, 0.0, 11.161], [2.014, 6.279, 11.161], [0.0, 4.186, 11.161], [0.0, 8.372, 11.161], [0.0, 2.093, 9.062], [2.014, 0.0, 9.062], [0.0, 6.279, 9.062], [2.014, 4.186, 9.062], [2.014, 8.372, 9.062], [2.014, 2.093, 7.0], [0.0, 0.0, 7.0], [2.014, 6.279, 7.0], [0.0, 4.186, 7.0], [0.0, 8.372, 7.0]]}, "structure_after_dft": {"cell_A": [[4.028, 0.0, 0.0], [-2.014, 10.465, 0.0], [0.0, 0.0, 31.728]], "symbols": ["Se", "In", "Se", "In", "Se", "Se", "In", "Se", "In", "Se", "Se", "In", "Se", "In", "Se", "Au", "Au", "Au", "Au", "Au", "Au", "Au", "Au", "Au", "Au", "Au", "Au", "Au", "Au", "Au", "Au", "Au", "Au", "Au", "Au", "Au", "Au", "Au", "Au", "Au"], "positions_A": [[-0.446, 0.691, 17.976], [-0.474, 3.036, 19.22], [-0.447, 3.064, 21.735], [1.578, 1.918, 23.429], [-0.435, 0.759, 24.748], [1.533, 4.196, 17.953], [1.56, 6.518, 19.216], [1.576, 6.568, 21.732], [3.588, 5.404, 23.405], [1.573, 4.248, 24.727], [-0.445, 7.707, 17.966], [-0.447, 10.011, 19.253], [-0.437, 10.048, 21.763], [1.578, 8.896, 23.441], [-0.437, 7.72, 24.74], [2.008, 2.103, 15.189], [0.02, 0.008, 15.22], [2.006, 6.27, 15.182], [-0.02, 4.186, 15.205], [0.021, 8.369, 15.219], [0.0, 2.093, 13.181], [2.014, 0.0, 13.181], [0.0, 6.279, 13.181], [2.014, 4.186, 13.181], [2.014, 8.372, 13.181], [2.014, 2.093, 11.128], [0.0, 0.0, 11.128], [2.014, 6.279, 11.128], [0.0, 4.186, 11.128], [0.0, 8.372, 11.128], [0.0, 2.093, 9.078], [2.014, 0.0, 9.078], [0.0, 6.279, 9.078], [2.014, 4.186, 9.078], [2.014, 8.372, 9.078], [2.014, 2.093, 7.062], [0.0, 0.0, 7.062], [2.014, 6.279, 7.062], [0.0, 4.186, 7.062], [0.0, 8.372, 7.062]]}}, {"contact_thickness": "6 planes", "contact_strains": [0.021, -0.0176], "area_A2": 42.15, "weight": 0.5, "values": {"electron_barrier_eV": 0.416, "hole_barrier_eV": 1.121, "work_function_of_slab_underside_eV": 5.162, "vacuum_level_change_on_adding_sheet_eV": 0.586, "rigid_work_of_separation_J_per_m2": 0.557, "spacing_between_outer_planes_A": 2.708}, "largest_force_eV_per_A": 0.035, "structure_from_learned_potential": {"cell_A": [[4.028, 0.0, 0.0], [-2.014, 10.465, 0.0], [0.0, 0.0, 33.837]], "symbols": ["Se", "In", "Se", "In", "Se", "Se", "In", "Se", "In", "Se", "Se", "In", "Se", "In", "Se", "Au", "Au", "Au", "Au", "Au", "Au", "Au", "Au", "Au", "Au", "Au", "Au", "Au", "Au", "Au", "Au", "Au", "Au", "Au", "Au", "Au", "Au", "Au", "Au", "Au", "Au", "Au", "Au", "Au", "Au"], "positions_A": [[-0.472, 0.676, 20.049], [-0.548, 3.038, 21.3], [-0.445, 3.069, 23.813], [1.596, 1.935, 25.534], [-0.42, 0.769, 26.837], [1.454, 4.172, 19.986], [1.514, 6.488, 21.265], [1.579, 6.584, 23.779], [3.597, 5.414, 25.464], [1.581, 4.273, 26.795], [-0.478, 7.712, 20.023], [-0.481, 10.0, 21.343], [-0.428, 10.071, 23.845], [1.59, 8.912, 25.525], [-0.425, 7.726, 26.802], [2.013, 2.112, 17.391], [0.021, 0.001, 17.433], [2.014, 6.262, 17.378], [-0.021, 4.189, 17.432], [0.027, 8.382, 17.438], [0.0, 2.093, 15.361], [2.014, 0.0, 15.361], [0.0, 6.279, 15.361], [2.014, 4.186, 15.361], [2.014, 8.372, 15.361], [2.014, 2.093, 13.265], [0.0, 0.0, 13.265], [2.014, 6.279, 13.265], [0.0, 4.186, 13.265], [0.0, 8.372, 13.265], [0.0, 2.093, 11.164], [2.014, 0.0, 11.164], [0.0, 6.279, 11.164], [2.014, 4.186, 11.164], [2.014, 8.372, 11.164], [2.014, 2.093, 9.063], [0.0, 0.0, 9.063], [2.014, 6.279, 9.063], [0.0, 4.186, 9.063], [0.0, 8.372, 9.063], [0.0, 2.093, 7.0], [2.014, 0.0, 7.0], [0.0, 6.279, 7.0], [2.014, 4.186, 7.0], [2.014, 8.372, 7.0]]}, "structure_after_dft": {"cell_A": [[4.028, 0.0, 0.0], [-2.014, 10.465, 0.0], [0.0, 0.0, 33.837]], "symbols": ["Se", "In", "Se", "In", "Se", "Se", "In", "Se", "In", "Se", "Se", "In", "Se", "In", "Se", "Au", "Au", "Au", "Au", "Au", "Au", "Au", "Au", "Au", "Au", "Au", "Au", "Au", "Au", "Au", "Au", "Au", "Au", "Au", "Au", "Au", "Au", "Au", "Au", "Au", "Au", "Au", "Au", "Au", "Au"], "positions_A": [[-0.462, 0.696, 20.033], [-0.5, 3.043, 21.282], [-0.45, 3.069, 23.798], [1.58, 1.925, 25.491], [-0.434, 0.765, 26.809], [1.507, 4.201, 20.001], [1.544, 6.517, 21.28], [1.569, 6.572, 23.796], [3.586, 5.408, 25.471], [1.572, 4.253, 26.793], [-0.461, 7.709, 20.025], [-0.464, 10.015, 21.315], [-0.44, 10.052, 23.823], [1.579, 8.9, 25.505], [-0.436, 7.726, 26.803], [2.005, 2.104, 17.297], [0.029, 0.005, 17.324], [2.006, 6.269, 17.288], [-0.028, 4.186, 17.321], [0.031, 8.372, 17.331], [0.0, 2.093, 15.279], [2.014, 0.0, 15.279], [0.0, 6.279, 15.279], [2.014, 4.186, 15.279], [2.014, 8.372, 15.279], [2.014, 2.093, 13.234], [0.0, 0.0, 13.234], [2.014, 6.279, 13.234], [0.0, 4.186, 13.234], [0.0, 8.372, 13.234], [0.0, 2.093, 11.185], [2.014, 0.0, 11.185], [0.0, 6.279, 11.185], [2.014, 4.186, 11.185], [2.014, 8.372, 11.185], [2.014, 2.093, 9.147], [0.0, 0.0, 9.147], [2.014, 6.279, 9.147], [0.0, 4.186, 9.147], [0.0, 8.372, 9.147], [0.0, 2.093, 7.123], [2.014, 0.0, 7.123], [0.0, 6.279, 7.123], [2.014, 4.186, 7.123], [2.014, 8.372, 7.123]]}}], "notes_on_the_results": {"notes": ["the sheet is polar, so its ionisation energy and affinity are those of the side that faces the contact; on the free sheet's far side the vacuum level differs from that side's by +1.36 eV, in r²SCAN"]}, "run_times": ["starting structure from the learned potential PET-MAD, 2 runs (40 to 45 atoms): 35 to 37 s each on 16 vCPUs (AMD EPYC).", "r²SCAN+rVV10 relaxation in our DFT code, 2 runs (40 to 45 atoms): 231 to 277 s each on 16 vCPUs (AMD EPYC).", "r²SCAN+rVV10 single point in our DFT code, 2 runs (40 to 45 atoms): 224 to 257 s each on 16 vCPUs (AMD EPYC).", "r²SCAN+rVV10 single points on the whole and its two parts in our DFT code, 2 runs (40 to 45 atoms): 152 to 181 s each on 16 vCPUs (AMD EPYC)."]}